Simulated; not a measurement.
{"formula": "Cs2CrH4F10", "space_group": "P2_1/c", "property": "surface energy and band edges", "of": {"face": "(1 0 -1)", "termination": "F, with F at 0.32 Å and H at 0.48 Å beneath it as cut"}, "method": {"name": "r²SCAN+U (U = 1 eV on Cr) on a slab", "program": "dft", "known_error": "Magnets with a gap are untested, and on ten faces of other crystals ionisation energies were on average 0.8 eV too low in r²SCAN and 0.4 eV off in HSE06, and up to 1.7 and 1.1 too low. No slab in those tests had a U."}, "notes": ["The slab was started in the crystal's magnetic order, and no other was tried at the face.", "The band edges are the crystal's own, and leave out the face's states in the gap.", "The moments are sizes, for each element's outermost atoms, however deep those lie. Each is within a sphere whose radius is about 0.4 of its atom's shortest bond, so a change in that bond at the face changes the value by that alone.", "The cut parts a slightly buckled plane of atoms, and a face that ends in the whole plane can have very different values.", "The cut breaks 17.5 Cs–F (3.08 to 3.29 Å) bonds per nm², for the two new faces together.", "In the slab's middle, the orbitals that have a U started from the crystal's own filling. Near its faces they went on from a thinner slab's, which had started from that too. The free atoms were slightly shaken. The outer ions' other fillings weren't searched, and one may lie lower.", "The slab is bare and stoichiometric. A learned potential (PET-OMat) chose its cut and starting positions, from which r²SCAN+U relaxed it, with its middle held. A reconstruction may have been missed.", "The remaining notes are on the crystal's structure and ground state.", "In our tests on five chlorides and bromides, the gap in r²SCAN with a U was up to 1.5 eV too narrow. We have tested no fluoride, whose gap may be several eV too narrow.", "r²SCAN+U can choose the wrong magnetic order, or give one to a crystal that really has none."], "caution": "The crystal's structure or ground state is in some doubt; see the notes after the results.", "values": {"surface_energy_J_per_m2": 0.16, "ionisation_energy_eV": 8.14, "electron_affinity_eV": 6.82, "gap_at_face_eV": 0.99, "filled_surface_states_above_valence_top_eV": 0.33, "tensile_surface_stress_averaged_over_directions_N_per_m": 0.1, "outer_atoms_move_out_from_slab_middle_A": {"F": -0.14}, "moment_within_spheres_of_topmost_atoms_μB": {"Cr": 1.59}, "their_moment_within_spheres_in_the_crystal_μB": {"Cr": 1.62}}, "structure": {"cell": {"a": 7.648, "b": 6.957, "c": 10.368, "beta": 115.69}, "sites": [["Cs", "4e", 0.3632, 0.2193, 0.8347], ["Cr", "2a", 0, 0, 0], ["H", "4e", 0.1755, 0.6, 1.0022], ["H", "4e", 0.2221, 0.6996, 0.7661], ["F", "4e", 0.02, 0.7446, 0.4454], ["F", "4e", 0.047, 0.5876, 0.6834], ["F", "4e", 0.2564, 0.0314, 0.0605], ["F", "4e", 0.2779, 0.5072, 0.0378], ["F", "4e", 0.3436, 0.7335, 0.3195]], "relaxed_in": "r²SCAN+U (U = 1 eV on Cr)", "starting_structure": "a calculated one from the Materials Project", "slab": {"atoms": 102, "thickness_A": 21.7, "surface_cell": {"a": 6.96, "b": 9.86, "gamma": 90.0}}}, "ground_state": {"method": "r²SCAN+U", "program": "dft", "energy_above_hull_meV_per_atom": 0, "magnetic_order": "ferromagnetic", "kind_of_order_is_decided_in_this_method": false}, "notes_on_the_results": {"notes": ["A calculation of the band edges in HSE06 failed.", "Another cut of this face gives 0.18 J/m².", "The remaining notes are on the crystal's structure and ground state.", "The magnetic order is undecided, since the lowest states are too close to rank with confidence."]}, "run_times": {"this_property": ["The learned potential PET-OMat, first guess at the structure, which DFT may not use (34 atoms): 10 s on 4 vCPUs (AMD EPYC).", "The learned potential PET-OMat, screening and relaxations of candidate slabs, 4 runs: from 2.4 min (at most 96 atoms, 1 face) to 18 min (at most 200 atoms, 9 faces) on 16 vCPUs (AMD EPYC), summing to 32 min.", "r²SCAN+U relaxation in a fixed cell, 16 runs (spin-polarised): from 58 s (34 atoms, 3×3×3 k-mesh, 6 steps) to 6.2 min (102 atoms, 12 k-points, cell with vacuum, 7 steps) on 16 vCPUs (AMD EPYC), summing to 54 min.", "r²SCAN+U single point, 22 runs (spin-polarised): from 12 s (34 atoms, 3×3×3 k-mesh) to 4.4 min (102 atoms, 12 k-points, cell with vacuum) on 16 vCPUs (AMD EPYC), summing to 30 min.", "r²SCAN+U single point with band energies, 6 runs (spin-polarised): from 14 s (34 atoms, 18 k-points, bands at 1 k-point) to 6.9 min (102 atoms, 12 k-points, bands at 17 k-points, cell with vacuum) on 16 vCPUs (AMD EPYC), summing to 26 min.", "HSE06 single point with band energies (34 atoms, 18 k-points, bands at 2 k-points, spin-polarised): 81 s on 16 vCPUs (AMD EPYC).", "HSE06 single point (68 atoms, 2 k-points, spin-polarised, cell with vacuum): 74 min on 16 vCPUs (AMD EPYC).", "HSE06 single point, with its SCF unconverged, 2 runs (68 atoms, 6 k-points, spin-polarised, cell with vacuum): 11 to 17 min each on 32 vCPUs (AMD EPYC).", "HSE06 single point, unfinished, 3 runs (68 atoms, spin-polarised, cell with vacuum): from 6.0 h (6 k-points) to 7.9 h (9 k-points) on 16 vCPUs (AMD EPYC), summing to 20 h.", "Together these used 394 vCPU-hours.", "These runs were for 6 cuts of its faces together."]}}